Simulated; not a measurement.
{"property": "segregation of a dopant, solute or vacancy to a planar fault", "host": "Ti", "host_structure": "hcp", "fault": "I2 stacking fault on (0 0 0 1)", "guest": "Re on a site of Ti", "series": ["Guests on sites of Ti at the I2 stacking fault on (0 0 0 1) in hcp Ti"], "definition": "A segregation energy is that of the cell with the guest at a site, less that with it at the reference, 10.5 Å from the fault's middle. A negative one means that the fault binds the guest.", "method": "r²SCAN, with plane waves and PAW, in a fixed periodic cell of 120 sites, in which the faults lie 23 Å apart and the guest 10.2 Å from its images. The learned potential PET-MAD, which knows no charge, relaxed 15 starts, with the guest or its neighbours pushed off each site. r²SCAN relaxed every atom, from each ideal site, keeping each start's symmetry. The plane waves faded out smoothly about a cutoff of 420 eV, with Gaussian smearing of 0.2 eV, and energies are taken to zero width. It was relaxed on 3×3×1 k-points, and its energy is on 6×6×2. The DFT code's search for lower electronic states ran on each final structure, on the coarser mesh, and included magnetic ones. PBEsol and RPBE repeated the main sites as single points on r²SCAN's structures, at 330 and 330 eV. The structures were scaled by 0.989 for PBEsol and 1.011 for RPBE, which brings the pure host to that functional's own volume. There is no spin–orbit coupling, and no vibration or temperature. Neighbours are listed out to 3.51 Å, or to 1.22 times the nearest one's distance if that is more. As the guest left the centre of a far site, it was also pushed that way at each site where it had stayed at the centre, and the opposite way to its move at every site, and relaxed again.", "known_errors": "No segregation energy has been checked directly. The changes that they imply in an intrinsic fault's energy missed their check against four measured alloys of Cu and Ag, with 5 to 10% of solute: all fell, as measured, but the median error was 75% (8 mJ/m²), and the three of Cu fell too far. Wider or longer cells, or denser k-meshes, moved the energies of ten substitutional solutes in nonmagnetic elemental metals by 0.005 eV (5%) on average, and at most by 0.02. Larger cells weren't tried in compounds. A search with three times the starts and no symmetry changed one of 13 cases drawn at random, none of them an interstitial, by over 0.01 eV. That was Ni in TiN, by 0.06, which can leave its site in several directions. A metal's expansion is an estimate, corrected by the finer mesh's stress and a guessed stiffness, and can differ by 0.05 Å from its relaxed structure's.", "doubts": ["Some of these results are doubtful; see the notes after them."], "segregation_energy_on_the_site_nearest_the_fault's_middle_eV": {"r2SCAN": -0.178, "PBEsol": -0.124, "RPBE": -0.129}, "agreement": "The methods agree on the sign. They span 0.054, or 38% of their mean size.", "sites": [{"height_ang": -1.17, "segregation_energy_eV": {"r2SCAN": -0.178, "PBEsol": -0.124, "RPBE": -0.129}, "r2SCAN": {"without_the_guest": {"stacking": "cubic", "neighbours_ang": "3 Ti at 2.888, 3 Ti at 2.895, 6 Ti at 2.936"}, "neighbours_ang": "3 Ti at 2.818, 2 Ti at 2.826, 1 Ti at 2.842, 4 Ti at 2.932, 2 Ti at 2.937", "move_off_the_site_ang": 0.0, "segregation_on_the_coarser_mesh_eV": -0.132}}, {"height_ang": -3.51, "segregation_energy_eV": {"r2SCAN": -0.143, "PBEsol": -0.171, "RPBE": -0.13}, "r2SCAN": {"without_the_guest": {"stacking": "hexagonal", "neighbours_ang": "3 Ti at 2.883, 3 Ti at 2.888, 6 Ti at 2.936"}, "neighbours_ang": "2 Ti at 2.638, 2 Ti at 2.710, 2 Ti at 2.722, 4 Ti at 3.037, 1 Ti at 3.133, 1 Ti at 3.194", "move_off_the_site_ang": 0.42, "segregation_on_the_coarser_mesh_eV": -0.133}}, {"height_ang": -5.84, "segregation_energy_eV": {"r2SCAN": -0.024}, "r2SCAN": {"without_the_guest": {"stacking": "hexagonal", "neighbours_ang": "3 Ti at 2.868, 3 Ti at 2.883, 6 Ti at 2.936"}, "neighbours_ang": "2 Ti at 2.648, 4 Ti at 2.716, 2 Ti at 3.013, 2 Ti at 3.085, 1 Ti at 3.112, 1 Ti at 3.128", "move_off_the_site_ang": 0.4, "segregation_on_the_coarser_mesh_eV": -0.023}}, {"height_ang": -8.16, "segregation_energy_eV": {"r2SCAN": 0.005}, "r2SCAN": {"without_the_guest": {"stacking": "hexagonal", "neighbours_ang": "3 Ti at 2.868, 3 Ti at 2.876, 6 Ti at 2.936"}, "neighbours_ang": "2 Ti at 2.644, 4 Ti at 2.715, 2 Ti at 3.014, 2 Ti at 3.086, 2 Ti at 3.117", "move_off_the_site_ang": 0.4, "segregation_on_the_coarser_mesh_eV": 0.009}}, {"height_ang": -10.48, "role": "the reference", "stands_at_eV": 0.0, "r2SCAN": {"without_the_guest": {"stacking": "hexagonal", "neighbours_ang": "3 Ti at 2.871, 3 Ti at 2.876, 6 Ti at 2.936"}, "neighbours_ang": "2 Ti at 2.642, 4 Ti at 2.717, 2 Ti at 3.012, 2 Ti at 3.084, 2 Ti at 3.119", "move_off_the_site_ang": 0.41}}], "change_in_the_fault's_energy_for_each_percent_of_those_sites_mJ_per_m2": {"about": "It's an estimate for dilute guests spread at random, with no segregation. One part sums the energies on the 6 atomic planes of Ti nearest the fault, and is uncertain by about 0.6, from the reference alone. The other is from the fault's own stress, as each per cent changes the lattice by −0.077%, taken as alike along all axes.", "r2SCAN": -15.4, "its_parts": {"from_the_sites": -14.8, "from_the_lattice": -0.6}}, "relaxation_volume_at_the_reference_from_the_cell's_pressure_r2SCAN_ang3": -4.0, "clean_fault_r2SCAN": {"energy_mJ_per_m2": 343, "expansion_along_the_normal_ang": 0.08, "volume_for_each_site_ang3": 17.38}, "perfect_crystal_r2SCAN": {"space_group": "P6_3/mmc (194)", "unstrained_cell_to_which_the_indices_refer": {"a_ang": 2.936, "b_ang": 2.936, "c_ang": 4.639, "alpha": 90.0, "beta": 90.0, "gamma": 120.0}, "bulk_modulus_at_fixed_shape_and_sites_GPa": 117}, "structures_r2SCAN": {"about": "The atoms are those nearest the guest, in Å from it, with z along the fault's normal.", "cell_ang": [[8.808, -5.085, 0.0], [0.0, 10.17, 0.0], [-1.468, -0.848, 23.278]], "at_a_height_of_-1.17_ang": ["Re 0.000 0.000 0.000", "Ti 1.407 -0.812 -2.302", "Ti 0.000 1.624 -2.302", "Ti -1.406 -0.812 -2.304", "Ti 0.006 -1.670 2.280", "Ti -1.443 0.841 2.280", "Ti 1.459 0.843 2.289", "Ti 1.460 2.542 -0.011", "Ti 2.931 -0.007 -0.011", "Ti -1.471 -2.536 -0.015", "Ti -2.931 -0.006 -0.015", "Ti 1.476 -2.540 -0.014", "Ti -1.462 2.548 -0.014", "Ti -2.955 -1.706 2.363", "Ti 2.978 1.719 -2.339", "Ti 0.001 -3.439 -2.340", "Ti -2.978 1.720 -2.340", "Ti 2.968 -1.708 2.367", "Ti 0.004 3.424 2.367", "Ti 0.002 0.001 -4.657", "Ti -1.455 -0.840 4.646", "Ti 1.466 -0.841 4.646", "Ti 0.005 1.690 4.646", "Ti -1.469 -4.204 2.340", "Ti -4.375 0.830 2.340", "Ti 1.483 -4.204 2.341", "Ti -2.899 3.386 2.341", "Ti 4.389 -0.872 -2.319", "Ti 1.440 4.237 -2.319", "Ti 2.951 -3.365 -2.320"], "at_the_reference": ["Re 0.000 0.000 0.000", "Ti 1.138 2.384 -0.003", "Ti 2.634 -0.206 -0.003", "Ti 1.059 -1.068 2.262", "Ti 1.057 -1.069 -2.263", "Ti -0.395 1.452 2.262", "Ti -0.397 1.450 -2.263", "Ti 1.135 -2.790 -0.003", "Ti -1.849 2.378 -0.003", "Ti -1.657 -2.602 -0.004", "Ti -3.082 -0.134 -0.004", "Ti -1.785 -1.030 2.339", "Ti -1.786 -1.031 -2.341", "Ti 2.567 1.482 -2.278", "Ti 2.569 1.483 2.276", "Ti -0.357 -3.640 2.346", "Ti -3.331 1.511 2.346", "Ti -0.357 -3.640 -2.347", "Ti -3.331 1.511 -2.347", "Ti -0.350 -0.202 4.611", "Ti -0.351 -0.203 -4.622", "Ti 4.098 2.366 -0.005", "Ti 4.055 -1.051 -2.308", "Ti 1.117 4.037 -2.308", "Ti 4.056 -1.052 2.307", "Ti 1.117 4.039 2.307", "Ti -0.369 4.901 -0.004", "Ti 4.060 -2.770 -0.004", "Ti 2.577 -3.573 2.337", "Ti 2.576 -3.573 -2.338"]}, "notes_on_the_results": {"doubts": ["The lowest form found isn't the same at every site, so a lower one may have been missed at some.", "The guest lies 0.41 Å off its site at the reference, and not every direction was tried at each site. "]}, "run_times": ["r²SCAN relaxation of the perfect crystal, in the DFT code (2 atoms): 17 s on 8 vCPUs (AMD EPYC).", "r²SCAN relaxation of a fault, with single points of it and of the perfect crystal, in the DFT code (10 atoms): 127 s on 16 vCPUs (AMD EPYC).", "a search of a guest's sites and forms on the learned potential PET-MAD (120 atoms): 39 s on 16 vCPUs (AMD EPYC).", "r²SCAN runs of the wide cell without a guest, in the DFT code, 2 runs (120 atoms): 84 to 194 s each on 16 vCPUs (AMD EPYC, Intel Xeon).", "r²SCAN relaxation and single point of a guest at one site, in the DFT code, 10 runs (120 atoms): 853 to 2,531 s each on 32 vCPUs (AMD EPYC, AMD EPYC 9755, Intel Xeon).", "r²SCAN relaxation and single point of a guest at one site, in the DFT code (120 atoms): 63 s on one H100.", "PBEsol search for the perfect crystal's volume, in the DFT code (2 atoms): 5 s on 8 vCPUs (AMD EPYC).", "PBEsol single points on r²SCAN's structures, in the DFT code, 3 runs (120 atoms): 523 to 612 s each on 16 vCPUs (AMD EPYC, AMD EPYC 9755).", "RPBE search for the perfect crystal's volume, in the DFT code (2 atoms): 7 s on 8 vCPUs (AMD EPYC).", "RPBE single points on r²SCAN's structures, in the DFT code, 3 runs (120 atoms): 1,189 to 2,430 s each on 16 vCPUs (Intel Xeon)."]}